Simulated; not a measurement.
{"formula": "Sn2OF2", "space_group": "C2/m", "property": "orbital make-up of the electronic states", "method": {"name": "r²SCAN+rVV10, with Löwdin's projections of the states", "program": "our DFT code", "known_error": "In our tests on 61 crystals, our DFT code and VASP agreed within 0.05 eV on a centre and 1 point on a share nine times in ten, but another choice of orbitals often changes a share by 10 to 60% of itself, and typically moves a centre by 0.1 eV, or by 0.3 for an early metal's d and 0.7 for a metal's p."}, "notes": ["Our DFT code projects the states on free atoms' orbitals, made orthogonal by Löwdin's method, and our own script averages over energy, so counts and shares are approximate.", "A shell's centre is the mean energy of the middle 80% of its filled states, over all its element's atoms, and its marks are the means around their 10% and 90% points. Its count includes its share of the bonds, so a formally empty shell has one too.", "What a shell has below the lowest energy that is counted, as in the 2s bands of N, O and F, is left out, so its count can be short.", "Energies are from the valence-band top, and states are counted down to −12 eV, or −17 for Sn 5s. A shell may have gaps between its marks, so its centre is a mean and needn't be a level. Weight in a distant band can pull a mark far out, and the centre too.", "The shares of the highest filled and the lowest empty state are means over any states that are degenerate with them. Those within 0.3 eV can differ, since a flatter band nearby can outweigh that state.", "The rest of the states lies in shells that aren't named, such as most elements' outer s, or in no orbital, as between the atoms.", "These states are calculated without spin–orbit coupling, which would split Sn 5p.", "The remaining notes are on the crystal's structure and ground state.", "A crystal with this formula and space group has been made, but this one began from another, predicted structure, and needn't have the same arrangement of atoms.", "The gap in r²SCAN+rVV10 is typically 20 to 30% too narrow, by our tests."], "caution": "The crystal's structure or ground state is in some doubt; see the notes after the results.", "values": {"filled_shells": {"Sn 5s": {"electrons_per_atom": 1.6, "centre_eV": -4.22, "lower_mark_eV": -8.2, "upper_mark_eV": -0.5}, "Sn 5p": {"electrons_per_atom": 1.1, "centre_eV": -3.58, "lower_mark_eV": -6.4, "upper_mark_eV": -0.6}, "O 2p": {"electrons_per_atom": 5.0, "centre_eV": -3.71, "lower_mark_eV": -7.1, "upper_mark_eV": -1.7}, "F 2p": {"electrons_per_atom": 5.6, "centre_eV": -4.99, "lower_mark_eV": -7.1, "upper_mark_eV": -3.0}}, "shares_within_0.3_eV_of_the_valence_band_top_percent": {"Sn 5s": 45, "Sn 5p": 20, "O 2p": 19, "F 2p": 15, "the rest": 2}, "shares_within_0.3_eV_of_the_conduction_band_bottom_percent": {"Sn 5p": 73, "O 2p": 5, "F 2p": 5, "Sn 5s": 5, "the rest": 12}, "shares_of_the_highest_filled_state_percent": {"Sn 5s": 49, "O 2p": 20, "F 2p": 16, "Sn 5p": 13, "the rest": 1}, "shares_of_the_lowest_empty_state_percent": {"Sn 5p": 75, "F 2p": 7, "Sn 5s": 3, "O 2p": 3, "the rest": 12}}, "structure": {"cell": {"a": 11.638, "b": 4.373, "c": 8.321, "beta": 121.82}, "sites": [["Sn", "4i", 0.0711, 0, 0.3683], ["Sn", "4i", 0.3129, 0, 0.8766], ["O", "4i", 0.1208, 0, 0.6482], ["F", "4i", 0.2352, 0, 0.0686], ["F", "4i", 0.3542, 0, 0.5553]], "relaxed_in": "r²SCAN+rVV10", "starting_structure": "a calculated one from the Alexandria database"}, "ground_state": {"method": "r²SCAN+rVV10", "program": "our DFT code", "energy_above_hull_meV_per_atom": 83, "magnetic_order": "none"}, "notes_on_the_results": {"notes": ["The remaining notes are on the crystal's structure and ground state.", "Another structure of this formula, a measured one (COD 2106752) in space group C2/m too but with its atoms arranged differently, lies 68 meV per atom below the crystal."]}, "run_times": {"this_property": ["Our DFT code, r²SCAN+rVV10 single point with density of states (10 atoms, 7×7×7 k-mesh, 15×15×15 k-mesh for the density of states): 47 s on 16 vCPUs (AMD EPYC)."]}}